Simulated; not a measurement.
{"formula": "Sn2PO4", "space_group": "C2", "property": "relaxed structure and formation energy", "method": {"name": "r²SCAN+rVV10", "program": "dft", "known_error": "On layered crystals in our tests, it missed measured formation enthalpies by 0.08 eV per atom and volumes by 1.9% on average. Its competing phases and elements may have used any of our builds. Put on one zero, their energies agreed within 0.13 meV per atom in nine of ten, but about one magnetic run in fifty ended in another state."}, "notes": ["A learned potential took the relaxation's first steps, and DFT finished it. No distortion of lower symmetry was looked for, except any that an order of spins or orbitals brings, so the crystal may be unstable against one.", "The values with spin–orbit coupling rest on a further run, with no atom moved. All the others leave it out.", "The hull is built from a list of measured and predicted phases of these elements, in the same method. Most of those were relaxed by a learned potential and then loosely by DFT, which in a few left the potential's cell as it was.", "The states at the Fermi level are averaged over about 0.1 eV.", "A label such as O1 counts that element's sites, in the structure's order.", "The formation energy is relative to grey Sn, black P (measured enthalpies usually start from red P or else from white P, which lies higher) and O₂ molecules.", "Our list of phases has no other structure of this formula, so none was compared."], "caution": "Some of these results are doubtful; see the notes after them.", "structure": {"cell": {"a": 7.443, "b": 6.474, "c": 6.028, "beta": 120.15}, "sites": [["Sn", "4c", 0.0009, 0, 0.7544], ["P", "2a", 0, 0.5476, 0], ["O", "4c", 0.071, 0.6822, 0.2413], ["O", "4c", 0.182, 0.4063, 0.0437]], "relaxed_in": "r²SCAN+rVV10", "before_relaxation": {"source": "a calculated one from the Alexandria database", "space_group": "C2", "cell": {"a": 7.685, "b": 6.626, "c": 6.2, "beta": 120.69}, "sites": [["Sn", "4c", 0.0071, 0, 0.7584], ["P", "2a", 0, 0.5533, 0], ["O", "4c", 0.0715, 0.6863, 0.2381], ["O", "4c", 0.1775, 0.4128, 0.043]]}}, "values": {"formation_energy_eV_per_atom": -1.785, "energy_above_hull_meV_per_atom": 98, "cohesive_energy_eV_per_atom": 4.91, "band_gap_eV": 0.0, "states_at_fermi_level_per_eV_per_atom": 0.07, "unenhanced_sommerfeld_coefficient_mJ_per_K2_per_mol_of_atoms": 0.16, "density_g_per_cm3": 4.39, "volume_Å3_per_atom": 17.94, "magnetic_order": "none", "formation_energy_with_spin_orbit_eV_per_atom": -1.78, "band_gap_with_spin_orbit_eV": 0.0, "states_at_fermi_level_with_spin_orbit_per_eV_per_atom": 0.07, "dimensions_of_bonding": 3, "is_polar": true, "nearest_neighbours_Å": {"P–O": 1.54, "Sn–O": 2.13}, "neighbours": {"Sn": "2 O at 2.13 Å (86° apart) and 2 Sn at 2.97 and 3.06 Å [1 more O at 3.07 Å]", "P": "4 O at 1.54 Å", "O1": "1 P at 1.54 Å and 1 Sn at 2.13 Å (P–O–Sn 126°)", "O2": "1 P at 1.54 Å and 1 Sn at 2.13 Å (P–O–Sn 124°)"}, "lowest_mixture_of_other_formulas": [{"formula": "Sn3(PO4)2", "space_group": "P2_1/c", "share_of_atoms": 0.929, "formation_energy_eV_per_atom": -2.028, "structure_is_from": "the Materials Project"}, {"formula": "Sn", "share_of_atoms": 0.071}], "energy_above_that_mixture_meV_per_atom": 98}, "notes_on_the_results": {"notes": ["In a separate calculation of its elastic constants at 0 K, a strain lowered the structure's energy, so it came out mechanically unstable. These values are for it undistorted.", "No moments survive from a start with parallel spins."]}, "run_times": {"relaxation_and_ground_state": ["The learned potential PET-MAD, first guess at the structure, which DFT may not use (7 atoms): 14 s on 4 vCPUs (Intel Xeon).", "r²SCAN+rVV10 single point, 3 runs (7 atoms): from 11 s (144 k-points, light settings) to 16 s (144 k-points, spin-polarised, light settings) on 4 vCPUs (AMD EPYC), summing to 39 s.", "r²SCAN+rVV10 single point (7 atoms, 704 k-points): 10 s on 16 vCPUs (AMD EPYC).", "r²SCAN+rVV10 relaxation (7 atoms, 300 k-points, 8 steps): 11 s on 16 vCPUs (AMD EPYC).", "r²SCAN+rVV10 single point with band energies (7 atoms, 360 k-points, bands at 490 k-points): 16 s on 16 vCPUs (AMD EPYC).", "r²SCAN+rVV10 single point with density of states (7 atoms, 144 k-points, 1,152-point k-mesh for the density of states): 11 s on 16 vCPUs (AMD EPYC).", "r²SCAN+rVV10+SOC single point with density of states (7 atoms, 144 k-points, 1,152-point k-mesh for the density of states): 27 s on 16 vCPUs (AMD EPYC).", "Together these used 24 vCPU-minutes."]}}